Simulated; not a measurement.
{"formula": "Ca2AgGa", "space_group": "Amm2", "property": "Bader charges", "method": {"name": "r²SCAN, with Bader's analysis of the density", "program": "our DFT code", "known_error": "In our tests on over 100 crystals, our DFT code's and VASP's mean charges of an element differed by 0.01 e in the median, and by about 0.3 e at most, in perchlorates, where our DFT code's match a calculation with all the electrons."}, "notes": ["A Bader charge is not an oxidation state: in a salt it's usually smaller, and in an alloy it also counts how the atoms share the space.", "Our own script averages the atoms' charges, and gives any maximum of the density on a bond between two like atoms of a non-metal or metalloid to those atoms.", "Electrons between the atoms, as in an electride, count as an atom's unless the density has a maximum there."], "structure": {"cell": {"a": 4.693, "b": 4.01, "c": 11.213}, "sites": [["Ca", "2a", 0, 0, 0], ["Ca", "2b", 0.5, 0, 0.2892], ["Ag", "2a", 0, 0, 0.7062], ["Ga", "2b", 0.5, 0, 0.5765]], "relaxed_in": "r²SCAN", "starting_structure": "a calculated one from the Materials Project"}, "values": {"mean_charges_e": {"Ca": 1.33, "Ag": -1.37, "Ga": -1.3}, "mean_basin_volumes_Å3": {"Ca": 16.3, "Ag": 36.7, "Ga": 36.3}}, "ground_state": {"method": "r²SCAN", "program": "our DFT code", "energy_above_hull_meV_per_atom": 46, "magnetic_order": "none"}, "run_times": {"this_property": ["Our DFT code, r²SCAN single point with Bader charges (4 atoms, 1,944 k-points): 47 s on 4 vCPUs (AMD EPYC)."]}}